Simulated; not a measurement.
{"formula": "C14H15IO4S", "space_group": "P-1", "property": "relaxed structure and formation energy", "method": {"name": "r²SCAN+rVV10", "program": "dft", "known_error": "On molecular and organic crystals with hydrogen in our tests, none with a Hubbard U, it put 14 formation energies 0.1 eV per atom below their measured enthalpies, and made volumes 5% too small, on average. Its competing phases and elements may have used any of our builds. Put on one zero, their energies agreed within 0.13 meV per atom in nine of ten, but about one magnetic run in fifty ended in another state."}, "notes": ["The values with spin–orbit coupling rest on a further run, with no atom moved. All the others leave it out.", "The hull is built from a list of measured and predicted phases of these elements, in the same method. Most of those were relaxed by a learned potential and then loosely by DFT, which in a few left the potential's cell as it was.", "The formation energy leaves out zero-point energy, which matters with so much hydrogen.", "The cohesive energy is relative to free atoms, and not to free molecules.", "An organic compound can lie far above the hull and still keep, since its bonds change only over high barriers.", "The groups are judged by their atoms' distances, and leave out bonds to metals.", "A label such as C1 counts that element's sites, in the structure's order.", "The formation energy is relative to graphite, H₂ molecules, O₂ molecules, orthorhombic S₈ and solid I₂.", "Our list of phases has no other structure of this formula, so none was compared.", "In a crystal of molecules, the gap in r²SCAN+rVV10 was typically 35 to 45% narrower than by G₀W₀ in our tests."], "structure": {"cell": {"a": 7.955, "b": 9.955, "c": 10.5, "alpha": 70.96, "beta": 82.09, "gamma": 65.9}, "sites": [["C", "2i", 0.0174, 0.2463, 0.0147], ["C", "2i", 0.0294, 0.2085, 0.6044], ["C", "2i", 0.0236, 0.8835, 0.281], ["C", "2i", 0.0358, 0.7556, 0.5247], ["C", "2i", 0.1504, 0.9396, 0.2992], ["C", "2i", 0.1599, 0.8138, 0.5429], ["C", "2i", 0.2139, 0.9044, 0.4286], ["C", "2i", 0.2463, 0.0302, 0.2119], ["C", "2i", 0.3559, 0.0446, 0.2914], ["C", "2i", 0.3688, 0.444, 0.8828], ["C", "2i", 0.397, 0.2955, 0.2309], ["C", "2i", 0.4332, 0.5474, 0.3256], ["C", "2i", 0.473, 0.5165, 0.1908], ["C", "2i", 0.4865, 0.1218, 0.2596], ["H", "2i", 0.0141, 0.3246, 0.0684], ["H", "2i", 0.0127, 0.3152, 0.3892], ["H", "2i", 0.0039, 0.6931, 0.0927], ["H", "2i", 0.0301, 0.0887, 0.8178], ["H", "2i", 0.0832, 0.8057, 0.9451], ["H", "2i", 0.2109, 0.789, 0.6418], ["H", "2i", 0.2474, 0.4996, 0.8183], ["H", "2i", 0.3142, 0.5235, 0.3747], ["H", "2i", 0.3494, 0.5769, 0.1286], ["H", "2i", 0.3316, 0.48, 0.9737], ["H", "2i", 0.4043, 0.6683, 0.3111], ["H", "2i", 0.4087, 0.3194, 0.9113], ["H", "2i", 0.4169, 0.9259, 0.6574], ["H", "2i", 0.431, 0.9014, 0.8297], ["H", "2i", 0.4471, 0.5243, 0.6089], ["O", "2i", 0.2335, 0.3733, 0.2219], ["O", "2i", 0.2413, 0.9721, 0.9866], ["O", "2i", 0.3355, 0.9714, 0.424], ["O", "2i", 0.4713, 0.6492, 0.7872], ["S", "2i", 0.2461, 0.0969, 0.0349], ["I", "2i", 0.2117, 0.3041, 0.6264]], "relaxed_in": "r²SCAN+rVV10", "before_relaxation": {"source": "a measured one from the Crystallography Open Database", "space_group": "P-1", "cell": {"a": 8.058, "b": 10.196, "c": 10.837, "alpha": 70.37, "beta": 81.93, "gamma": 66.88}, "sites": [["C", "2i", 0.016, 0.2392, 0.0229], ["C", "2i", 0.0252, 0.2044, 0.6086], ["C", "2i", 0.0285, 0.8852, 0.2798], ["C", "2i", 0.0378, 0.7618, 0.5162], ["C", "2i", 0.1531, 0.942, 0.2958], ["C", "2i", 0.1606, 0.8183, 0.5328], ["C", "2i", 0.2149, 0.9075, 0.4205], ["C", "2i", 0.2488, 0.0325, 0.2102], ["C", "2i", 0.3557, 0.0469, 0.2862], ["C", "2i", 0.3875, 0.4433, 0.8724], ["C", "2i", 0.3928, 0.293, 0.2305], ["C", "2i", 0.4299, 0.5397, 0.3302], ["C", "2i", 0.4576, 0.5125, 0.201], ["C", "2i", 0.4843, 0.1259, 0.2559], ["H", "2i", 0.0011, 0.3053, 0.0727], ["H", "2i", 0.003, 0.2988, 0.4116], ["H", "2i", 0.0092, 0.7035, 0.0675], ["H", "2i", 0.0164, 0.0932, 0.8022], ["H", "2i", 0.0657, 0.8127, 0.9443], ["H", "2i", 0.2045, 0.7974, 0.6149], ["H", "2i", 0.2815, 0.4963, 0.8191], ["H", "2i", 0.3421, 0.5006, 0.3805], ["H", "2i", 0.3469, 0.567, 0.1494], ["H", "2i", 0.3637, 0.4685, 0.9526], ["H", "2i", 0.3876, 0.6454, 0.3172], ["H", "2i", 0.4195, 0.3374, 0.8919], ["H", "2i", 0.4338, 0.9154, 0.6712], ["H", "2i", 0.4444, 0.8928, 0.8207], ["H", "2i", 0.458, 0.5096, 0.6235], ["O", "2i", 0.2353, 0.3629, 0.2133], ["O", "2i", 0.2462, 0.9863, 0.9863], ["O", "2i", 0.3363, 0.9734, 0.4162], ["O", "2i", 0.4825, 0.6492, 0.7759], ["S", "2i", 0.2437, 0.1058, 0.0378], ["I", "2i", 0.206, 0.2985, 0.6285]]}}, "values": {"formation_energy_eV_per_atom": -0.221, "energy_above_hull_meV_per_atom": 216, "cohesive_energy_eV_per_atom": 4.76, "band_gap_eV": 3.6, "gap_is_direct": false, "least_direct_gap_eV": 3.68, "density_g_per_cm3": 1.88, "volume_Å3_per_atom": 10.25, "magnetic_order": "none", "formation_energy_with_spin_orbit_eV_per_atom": -0.221, "band_gap_with_spin_orbit_eV": 3.59, "least_direct_gap_with_spin_orbit_eV": 3.67, "covalent_groups_of_non_metals_per_formula_unit": {"C14H15IO4S": 1}, "dimensions_of_bonding": 0, "is_polar": false, "nearest_neighbours_Å": {"C–H": 1.08, "C–O": 1.21, "C–C": 1.36, "O–S": 1.5, "C–I": 2.1}, "neighbours": {"C1": "3 H at 1.09 Å and 1 S at 1.80 Å", "C2": "2 C at 1.39 and 1.40 Å (123° apart) and 1 I at 2.10 Å", "C3, C4 and C6": "1 H at 1.08 Å and 2 C at 1.38 to 1.40 Å (C–C–C 116 to 120°)", "C5": "3 C (2 at 1.40 and 1 at 1.44 Å)", "C7 and C9": "1 O at 1.37 Å and 2 C at 1.36 to 1.47 Å", "C8": "2 C at 1.36 and 1.44 Å (107° apart) and 1 S at 1.76 Å", "C10 and C12": "3 H at 1.09 Å and 1 C at 1.51 Å", "C11": "2 O at 1.21 and 1.34 Å (125° apart) and 1 C at 1.52 Å", "C13": "1 H at 1.09 Å, 1 O at 1.47 Å and 2 C at 1.51 Å", "C14": "2 H at 1.09 and 1.10 Å (107° apart) and 2 C at 1.47 and 1.52 Å (C–C–C 114°)", "H1, H2, H3, H4, H5, H6, H7, H8, H9, H10, H11, H12, H13, H14 and H15": "1 C at 1.08 to 1.10 Å", "O1": "1 C at 1.21 Å", "O2": "1 S at 1.50 Å", "O3 and O4": "2 C at 1.34 to 1.47 Å (107 to 118° apart)", "S": "1 O at 1.50 Å and 2 C at 1.76 and 1.80 Å", "I": "1 C at 2.10 Å"}, "lowest_mixture_of_other_formulas": [{"formula": "(H3O)I·3H2O", "space_group": "P2_1", "share_of_atoms": 0.4, "formation_energy_eV_per_atom": -0.954, "structure_is_by_analogy": true}, {"formula": "C", "share_of_atoms": 0.357}, {"formula": "CH4", "space_group": "I-43m", "share_of_atoms": 0.214, "formation_energy_eV_per_atom": -0.258, "structure_is_from": "the Materials Project"}, {"formula": "S", "share_of_atoms": 0.029}], "energy_above_that_mixture_meV_per_atom": 216}, "measured": ["Measured at 298 K: a = 8.058 Å, b = 10.196 Å, c = 10.837 Å, α = 70.37°, β = 81.93° and γ = 66.88° (Choi et al., Acta Crystallographica E, 2008; COD 2220095). The relaxed volume is 7.0% smaller. In the measured cell, the relaxed fractional coordinates put every atom but H within 0.18 Å of its measured place, and every H within 0.34 Å. A measured place of H is often rough, above all where it was found with X-rays, which hardly see H and put it too near the atom that it is bonded to."], "notes_on_the_results": {"notes": ["DFT reaches this structure both by itself and after a learned potential has taken the relaxation's first steps. No distortion of lower symmetry was looked for, except any that an order of spins or orbitals brings, so the crystal may be unstable against one.", "Its volume ends 7% smaller than in the measured structure from which it began. The calculation leaves out thermal and zero-point expansion.", "The strongest bonds, judged by their lengths, form separate C₁₄H₁₅O₄SI groups, and the shortest contact between those is H–O at 2.17 Å. Between atoms other than H it is C–C at 3.21 Å.", "No moments survive from a start with parallel spins.", "The band gap is indirect, from the zone-boundary point k = (0.5, 0, 0.5) to the zone-boundary point k = (0, 0.5, 0). The least direct gap lies at the zone-boundary point k = (0.5, 0, 0.5). Here k is in the reciprocal axes of the conventional cell."]}, "run_times": {"relaxation_and_ground_state": ["The learned potential PET-MAD, first guess at the structure, which DFT may not use (70 atoms): 54 s on 4 vCPUs (AMD EPYC).", "r²SCAN+rVV10 single point, 3 runs (70 atoms): from 14 s (12 k-points) to 31 s (18 k-points, spin-polarised) on 16 vCPUs (Intel Xeon), summing to 71 s.", "r²SCAN+rVV10 relaxation, 3 runs (70 atoms): from 48 s (12 k-points, 14 steps) to 76 s (18 k-points, 15 steps) on 16 vCPUs (Intel Xeon), summing to 2.9 min.", "r²SCAN+rVV10 single point with band energies, 2 runs (70 atoms, 18 k-points): 30 s (bands at 59 k-points) and 45 s (bands at 65 k-points) on 16 vCPUs (Intel Xeon).", "r²SCAN+rVV10+SOC single point with band energies (70 atoms, 12 k-points, bands at 14 k-points): 41 s on 16 vCPUs (Intel Xeon).", "Together these used 1.7 vCPU-hours."]}}